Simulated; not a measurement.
{"formula": "TlLa2AgS4", "space_group": "Cmcm", "property": "refractive index and optical absorption", "method": {"name": "r²SCAN+rVV10 by independent particles, moved to HSE06's gap, without excitons, local fields, phonons or spin–orbit coupling", "program": "dft", "known_error": "In our tests on 54 crystals with direct gaps over 1.2 eV, it missed the refractive index measured below the gap by 3% on average, while Abbe numbers were about a quarter too high, and absorption near the edge was often only half the measured."}, "notes": ["If p, d or f levels of Tl form a band edge, spin–orbit coupling mixes them, which can brighten a weak or forbidden transition, though not one that parity forbids, and can shrink the spread between polarisations. r²SCAN+rVV10 misplaces the f levels of La, so the transitions from or to them are unreliable.", "The onsets share the error of HSE06's gap. In our tests on 80 compounds of Cu or Ag, HSE06 missed the measured gap by 0.35 eV on average, and was usually too narrow.", "The remaining notes are on the crystal's structure and ground state.", "r²SCAN+rVV10 puts Cu's and Ag's filled d levels too high, so such a compound's gap is typically 0.6 to 1.1 eV too narrow, and can close."], "caution": "Some of these results are doubtful; see the notes after them.", "structure": {"cell": {"a": 4.221, "b": 13.866, "c": 14.561}, "sites": [["Tl", "4c", 0, 0.1115, 0.25], ["Ag", "4c", 0, 0.837, 0.25], ["La", "8f", 0, 0.3675, 0.0648], ["S", "4a", 0, 0, 0], ["S", "4c", 0, 0.4418, 0.25], ["S", "8f", 0, 0.2655, 0.607]], "relaxed_in": "r²SCAN+rVV10", "starting_structure": "a calculated one from the Alexandria database"}, "values": {"refractive_index_at_long_wavelengths": 2.53, "electronic_permittivity": 6.39, "refractive_index_at_589_nm": 2.72, "refractive_index_at_589_nm_by_polarisation": {"along a": 2.75, "along b": 2.7, "along c": 2.7}, "birefringence_at_long_wavelengths": 0.05, "birefringence_at_589_nm": 0.055, "abbe_number": null, "onset_of_direct_absorption_at_1_per_μm_eV": 3.15, "onset_above_band_gap_eV": 1.14, "onset_of_direct_absorption_at_10_per_μm_eV": 3.48, "direct_absorption_at_589_nm_per_μm": 0, "efficiency_of_an_ideal_solar_cell_0.5_μm_thick_by_direct_absorption_percent": 6.2}, "ground_state": {"method": "r²SCAN+rVV10", "program": "dft", "energy_above_hull_meV_per_atom": 29, "magnetic_order": "none"}, "notes_on_the_results": {"notes": ["Every transition is moved up by 0.51 eV, which makes the least direct gap 2.36 eV, as in HSE06. The band gap in HSE06 is 2.01 eV, and without phonons nothing is absorbed between the two.", "The transition across r²SCAN+rVV10's least direct gap, at Γ, is forbidden or nearly so: its Kane energy 2|p|²/m is under 0.01 eV. The first transition at that point whose mean Kane energy is 1 eV or more lies 0.86 eV higher.", "Direct absorption that is under 1 per μm, but can still matter in a thick piece, begins at the least direct gap of 2.36 eV.", "Some polarisation reaches 1 per μm at 2.48 eV, but from 2.52 to 2.98 eV none does, and only at 3.35 eV do they all. By axis, it is first reached at 3.35 eV along a, 2.98 eV along b and 2.48 eV along c. In between, the strongest absorption falls back to 0.75 per μm, at 2.74 eV.", "Up to 9 eV, the mean ε₂, smoothed by 0.1 eV, has a peak of 9.6 at 5.8 eV.", "The mean index rises by 0.1699 from 656 to 486 nm, for an Abbe number of 10.1, which doesn't count, since the crystal absorbs at or near those wavelengths.", "Sunlight (AM1.5G) offers 14.3 mA/cm² above the band gap of 2.01 eV, of which a film 500 nm thick on a mirror, with no reflection at its front, absorbs 4.0 by direct transitions. With only the radiative loss of a perfect absorber with that gap, a film's efficiency would be 6.2%. With so indirect a gap a real film also absorbs with a phonon's help, as silicon does, and could be far more efficient.", "A weaker band lies below the main absorption, and the onset at 1 per μm may be either's."]}, "run_times": {"this_property": ["HSE06 single point with band energies (16 atoms, 24 k-points, bands at 2 k-points): 42 s on 16 vCPUs (Intel Xeon).", "r²SCAN+rVV10 single point with independent-particle optics (16 atoms, 48 k-points, 24-point k-mesh for the optics, 203 bands, k·p interpolation between the k-points): 91 s on 4 vCPUs (Intel Xeon).", "r²SCAN+rVV10 single point with independent-particle optics (16 atoms, 48 k-points, 1 k-point for the optics, 77 empty bands): 36 s on 4 vCPUs (Intel Xeon).", "Together these used 20 vCPU-minutes."]}}